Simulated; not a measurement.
{"formula": "Ag(NO3)2", "space_group": "P2_1/c", "property": "refractive index and optical absorption", "method": {"name": "r²SCAN+rVV10 by independent particles, moved to HSE06's gap, without excitons, local fields, phonons or spin–orbit coupling", "program": "dft", "known_error": "We have no test on magnets, and in our tests on 54 other crystals with direct gaps over 1.2 eV, it missed the refractive index measured below the gap by 3% on average."}, "notes": ["The onsets share the error of HSE06's gap. We have no test on such magnets, and in our tests on 44 magnetic insulators of 3d metals HSE06 missed the measured gap by 0.7 eV on average.", "The remaining notes are on the crystal's structure and ground state.", "Without a U, the gap in r²SCAN+rVV10 of a compound with moments on an open d shell can be several times too narrow.", "r²SCAN+rVV10 can choose the wrong magnetic order, or give one to a crystal that really has none."], "caution": "Some of these results are doubtful; see the notes after them.", "values": {"refractive_index_at_long_wavelengths": 2.04, "electronic_permittivity": 4.15, "refractive_index_at_589_nm": 2.4, "refractive_index_at_589_nm_by_polarisation": {"at 30° from a": 2.16, "along b": 2.38, "at 11° from c": 2.62}, "birefringence_at_long_wavelengths": 0.157, "birefringence_at_589_nm": 0.466, "abbe_number": null, "onset_of_direct_absorption_at_1_per_μm_eV": 2.26, "onset_above_band_gap_eV": 0.51, "onset_of_direct_absorption_at_10_per_μm_eV": 2.56, "direct_absorption_at_589_nm_per_μm": 0, "efficiency_of_an_ideal_solar_cell_0.5_μm_thick_by_direct_absorption_percent": 12.5}, "structure": {"cell": {"a": 4.392, "b": 6.336, "c": 8.26, "beta": 108.83}, "sites": [["Ag", "2a", 0, 0, 0], ["N", "4e", 0.3088, 0.1845, 0.3295], ["O", "4e", 0.0336, 0.2069, 0.2173], ["O", "4e", 0.3751, 0.198, 0.9608], ["O", "4e", 0.5053, 0.058, 0.3141]], "relaxed_in": "r²SCAN+rVV10", "starting_structure": "a guess, made by putting other elements into another crystal's structure, and relaxing or resizing it with learned potentials"}, "ground_state": {"method": "r²SCAN+rVV10", "program": "dft", "energy_above_hull_meV_per_atom": 0, "magnetic_order": "ferromagnetic", "kind_of_order_is_decided_in_this_method": false}, "notes_on_the_results": {"notes": ["Every transition is moved up by 1.22 eV, which makes the least direct gap 2.15 eV, as in HSE06. The band gap in HSE06 is 1.76 eV, and without a phonon or the flip of a spin nothing is absorbed between the two.", "The transition across r²SCAN+rVV10's least direct gap, at Γ, is forbidden or nearly so: its Kane energy 2|p|²/m is under 0.01 eV. No transition at that point up to 3.0 eV higher has a mean Kane energy of 1 eV.", "Some polarisation reaches 1 per μm at 2.20 eV, and at 2.51 eV all of them do, a spread of 0.31 eV. The first polarisation lies at 35° from a and the last along b, 90° apart.", "Up to 9 eV, the mean ε₂, smoothed by 0.1 eV, has peaks of 8.6 at 2.7 eV, 0.81 at 3.9 eV, 1.3 at 5.0 eV and 5.6 at 6.7 eV.", "The mean index rises by 1.3321 from 656 to 486 nm, for an Abbe number of 1.1, which doesn't count, since the crystal absorbs at or near those wavelengths.", "Sunlight (AM1.5G) offers 20.9 mA/cm² above the band gap of 1.76 eV, of which a film 500 nm thick on a mirror, with no reflection at its front, absorbs 9.4 by direct transitions. With only the radiative loss of a perfect absorber with that gap, a film's efficiency would be 12.5%. That is as uncertain as the absorption near the edge.", "The shift exceeds the gap that it corrects, so the strength of the absorption near the edge is uncertain. Where that absorption is strong, the index is uncertain too, even at long wavelengths. In a magnet one shift for all transitions is crude, and those within an ion's own shell, which colour many such crystals, are missing. Local fields would lower the index and the absorption most for light polarised perpendicular to its layers. In our tests on four layered semiconductors, that index less the one within the layers was 0.2 to 0.6 too high, so a large birefringence may be half the real one, and a small one many times too small or of the wrong sign.", "The remaining notes are on the crystal's structure and ground state.", "The magnetic order is undecided, since the lowest states are too close to rank with confidence.", "The gap depends on the order: in r²SCAN+rVV10 and on the same k-points, another state, with opposed spins and no net moment, has a gap that is 0.26 eV wider."]}, "run_times": {"this_property": ["HSE06 single point with band energies (18 atoms, 36 k-points, bands at 9 k-points, spin-polarised): 44 s on 16 vCPUs (AMD EPYC).", "r²SCAN+rVV10 single point with independent-particle optics, 2 runs (18 atoms, 192 k-points, spin-polarised): 43 s (1 k-point for the optics, 23 empty bands) and 7.0 min (50 empty bands, k·p interpolation between the k-points) on 16 vCPUs (AMD EPYC).", "Together these used 2.3 vCPU-hours."]}}